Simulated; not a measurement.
{"formula": "Sr3BCNCl2", "space_group": "Pnma", "property": "band gap under pressure", "method": {"name": "r²SCAN, from cells of slightly less and more volume with the shape and atoms relaxed, at 0 K", "program": "dft", "known_error": "In our tests of r²SCAN on nine mostly stiff crystals without moments, the gap's dE/d ln V was on average 1.0 eV from the measured one and its dE/dP 7 meV per GPa, though a soft crystal's error per GPa can be many times that."}, "notes": ["The remaining notes are on the crystal's structure and ground state.", "The gap in r²SCAN is typically 20 to 30% too narrow, by our tests."], "structure": {"cell": {"a": 14.617, "b": 4.073, "c": 11.674}, "sites": [["Sr", "4c", 0.1111, 0.25, 0.1325], ["Sr", "4c", 0.3241, 0.25, 0.3016], ["Sr", "4c", 0.3573, 0.25, 0.9381], ["B", "4c", 0.2557, 0.25, 0.6089], ["C", "4c", 0.2849, 0.25, 0.7265], ["N", "4c", 0.2426, 0.25, 0.4935], ["Cl", "4c", -0.0028, 0.25, 0.3603], ["Cl", "4c", 0.0435, 0.25, 0.8915]], "relaxed_in": "r²SCAN", "starting_structure": "a calculated one from the Materials Project"}, "values": {"gap_slope_with_pressure_meV_per_GPa": -22.1, "gap_slope_with_log_volume_eV": 1.08, "least_direct_gap_slope_with_log_volume_eV": 1.08, "hydrostatic_bulk_modulus_GPa": 48.7}, "ground_state": {"method": "r²SCAN", "program": "dft", "energy_above_hull_meV_per_atom": 0, "band_gap_eV": 2.19, "magnetic_order": "none"}, "notes_on_the_results": {"notes": ["With 2% less and more volume (steps of 0.02 in ln V), and the shape and atoms relaxed, the pressure changes by +1.02 and −0.93 GPa, which is a bulk modulus of 48.7 GPa. Each 1% of volume changes a by 0.48%, b by 0.33% and c by 0.19%.", "The r²SCAN gap changes by −22 meV when squeezed and by +21 meV when stretched, so dE/d ln V is 1.08 eV and dE/dP is −22.1 meV per GPa.", "The gap stays direct, so the least direct gap has nearly the same slope."]}, "run_times": {"this_property": ["r²SCAN relaxation in a fixed cell, 6 runs (32 atoms, 56 k-points): from 21 s (4 steps) to 48 s (6 steps) on 16 vCPUs (AMD EPYC), summing to 3.5 min.", "r²SCAN single point with band energies, 3 runs (32 atoms, 12 k-points, bands at 14 k-points): 10 to 13 s each on 16 vCPUs (AMD EPYC), summing to 34 s.", "Together these used 65 vCPU-minutes."]}}